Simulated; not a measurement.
{"step": "SiHBr3* → SiHBr2* + Br*", "face": "Mo(321)", "about": "Part of a network of reactions for the thermal atomic layer deposition of Mo on itself. The slab was cut from the crystal at rev-vdW-DF2's lattice (a = 3.149 Å), and is 8.2 Å thick, with its lowest 45% of atoms held. It has narrow (110) terraces, between close-packed steps. In rev-vdW-DF2's tests of this slab with Cl, CO and an adatom, a finer k-mesh than the energies' moved an energy of adsorption by up to 0.02 eV (0.9%), a wider cell (where the site was the same) by 0.010 eV (0.5%), and more held layers by 0.007 eV (0.4%), where the percentages are of those energies' mean size.", "method": "Plane-wave PAW DFT in our DFT code. rev-vdW-DF2 made the structures and vibrations, from starts that learned potentials proposed, and r²SCAN+rVV10, optB88-vdW and RPBE are single points on those structures. optB88-vdW is close kin to rev-vdW-DF2, so their agreement shows little, and RPBE has no dispersion, so it binds large fragments too weakly. A star marks what is adsorbed. Each fragment is alone in its cell on a clean face, where a film that grows is crowded and rough. Energies are electronic, with no zero-point energy unless they say so. The slab is Mo66, with its lowest 30 atoms held, in a cell of 1.11 nm² by 27.5 Å, with a dipole correction. Its k-mesh is 2×2 shifted for structures and 3×3 for energies, which are extrapolated from a Gaussian smearing of 0.2 eV. Each energy had a search for lower electronic states. rev-vdW-DF2's also tested for a magnet, and the other methods have spin only where it found one. Wavenumbers are with the slab held still, so by the reduced mass the stretch of a bond to one of its atoms is too low, by up to about half where that atom is much the lighter. Reactants and products are each at their lowest found, and apart, from runs that aren't among those timed here. For a metal complex that any cycle doses, a whole silane, H2, O2, O3 and N2O, that is only among the forms in which it lands from the gas. Free molecules and solids were relaxed in rev-vdW-DF2 too, in cells and meshes of their own, and each method has one cutoff for them and the slab. Atoms count as bonded within 1.22 times the sum of their covalent radii plus 0.1 Å, and hollows of different stacking aren't told apart.", "search": "The learned potential PET-MAD began 18 scans and 40 guesses with the bonds half made, and refined the lowest, which it also tried at 24 other places. Another learned potential climbed from 32 copies of the lowest tops. DFT tried 2 of the lowest paths, and a lower one may exist. Moves between sites and conformers are taken to be faster than the step. One calculator jumped between all these structures, which is the likely cause of any warning on its trajectory's energy.", "known_errors": ["Against 15 barriers of small molecules on Ru, Rh, Ir and NiAl, derived from measurements (three are those of functionals that match molecular beams, one of them RPBE), the mean absolute error was 0.41 eV (46% of the mean size) in rev-vdW-DF2, 0.50 (55%) in r²SCAN+rVV10, 0.35 (39%) in optB88-vdW and 0.16 (18%) in RPBE. On average rev-vdW-DF2 put the 7 from the gas 0.56 eV (77%) too low, the 5 splittings on the surface 0.29 eV (31%) too low and the 3 recombinations 0.28 eV (22%) too high. In rev-vdW-DF2, 29 differences between them of over 0.2 eV (0.87 on average) were 58% off, and 86% had the right sign. So rev-vdW-DF2 missed our pass mark (0.2 eV and 25%, with differences under 50% off and 85% right in sign). RPBE met it. Trends between faces are barely tested. No measured case had a halogen, a precursor or a large ligand, or was on Mo or a silicide.", "A random 162 steps were searched again on PET-MAD alone, about three times as hard and from another seed. In rev-vdW-DF2 its top was over 0.1 eV lower (about 14% of a typical barrier) in 24, and that much higher in 11. Only 10 of the lower ones were converged saddles that lead to the products, and those were at most 0.5 eV lower.", "As a test of the program alone, VASP made r²SCAN+rVV10 single points on the same structures for 1099 steps of smaller fragments without spin. Its barriers differed from our DFT code's by a mean 0.004 eV (0.6% of their mean size), and by at most 0.03."], "outcome": "On the lowest proposed path DFT found no saddle, and its start relaxed straight to the products. The top is no stationary point: DFT relaxed it with its reacting coordinates held where PET-MAD's path was highest, and with springs on any other bond within the adsorbate that was about to part. Its distances from the slab were held too, as a first relaxation slid away from that point or was otherwise unsound.", "in_rev-vdW-DF2": {"apart": {"Br*": "Br to 2 Mo"}, "along_the_path": {"top": {"eV_against_the_top_on_the_structures_mesh": 0.0, "parting_Si2–Br4_Å": 2.34, "bonded": "Br to 1 Mo; Br to 2 Mo"}, "after": {"eV_against_the_top_on_the_structures_mesh": -6.25, "parting_Si2–Br4_Å": 3.77, "bonded": "Br to 2 Mo (×3); Si to 6 Mo"}}, "at_the_top": {"bonds_to_the_slab_Å": {"Br4–Mo(s)": [2.69], "Br5–Mo(s)": [2.76, 3.05]}, "own_bonds_Å": {"Br1–Si2": 2.25, "Si2–H3": 1.5, "Si2–Br4": 2.34, "Si2–Br5": 2.32}, "bader_charge_e": -0.35, "bader_charges_e": {"Br1": -0.63, "Si2": 2.09, "H3": -0.6, "Br4": -0.57, "Br5": -0.62}, "work_function_eV": {"clean": 4.45, "with_it": 3.95}, "d_band_centre_of_the_bonded_atoms_when_clean_eV": -0.15, "largest_move_of_a_slab_atom_Å": 0.1, "wavenumbers_cm-1": "82i 21i 17 29 39 65 73 82 97 185 317 379 584 639 2079", "structure_Å": "Br1 0.00 0.00 2.59; Si2 -1.23 -1.77 3.25; H3 -1.31 -1.74 4.74; Br4 -0.37 -3.88 2.69; Br5 -3.43 -1.67 2.53; Mo(s) -0.73 -4.42 0.08; Mo(s) -4.79 -0.65 0.00; Mo(s) -2.75 -2.58 0.01"}}, "notes": ["SiHBr3* has no energy, as it relaxed to SiH* + 3 Br*.", "SiHBr2* has no energy, as it relaxed to SiH* + 2 Br*.", "Past the top further bonds part, to give SiH* + 3 Br*, so the path doesn't end at the equation's products, and any backward rate follows only from detailed balance."], "doubts": ["Some of these results are doubtful; see the notes after them."], "notes_on_the_results": {"doubts": ["On PET-MAD the molecule broke as it landed in 65 of 112 tries, so it probably also has a faster way to split than this one."]}, "run_times": ["a search for a fragment's poses with the learned potential PET-MAD (71 atoms): 675 s on 16 vCPUs (Intel Xeon).", "a search for a step's saddles with the learned potential PET-MAD (71 atoms): 891 s on 16 vCPUs (AMD EPYC).", "rev-vdW-DF2 search for a saddle and its ends in our DFT code, with the learned potential PET-MAD choosing the steps, 3 runs (71 atoms): 588 to 2,142 s each on 16 vCPUs (AMD EPYC, Intel Xeon).", "rev-vdW-DF2 relaxation of a slab in our DFT code (66 atoms): 29 s on 16 vCPUs (AMD EPYC).", "rev-vdW-DF2 single point on a slab in our DFT code, with a search for lower electronic states, 3 runs (66 to 71 atoms): 27 to 512 s each on 16 vCPUs (AMD EPYC, Intel Xeon).", "r²SCAN+rVV10 single point on a slab in our DFT code, with a search for lower electronic states, 2 runs (66 to 71 atoms): 185 to 295 s each on 16 vCPUs (AMD EPYC, Intel Xeon).", "optB88-vdW single point on a slab in our DFT code, with a search for lower electronic states, 2 runs (66 to 71 atoms): 40 to 114 s each on 16 vCPUs (AMD EPYC, Intel Xeon).", "RPBE single point on a slab in our DFT code, with a search for lower electronic states, 2 runs (66 to 71 atoms): 35 to 69 s each on 16 vCPUs (AMD EPYC, Intel Xeon).", "searches for saddles and their ends with a learned potential, and not DFT (71 atoms): 16 s on one shared H100.", "rev-vdW-DF2 relaxation of a held top in our DFT code, with the learned potential PET-MAD choosing the steps, 2 runs (71 atoms): 104 to 182 s each on 16 vCPUs (Intel Xeon).", "rev-vdW-DF2 force constants of an adsorbate by finite differences in our DFT code (71 atoms): 1,087 s on 16 vCPUs (Intel Xeon)."]}